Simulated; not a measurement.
{"formula": "ZnTiO3", "space_group": "R3c", "property": "self-trapping of a carrier as a small polaron", "of": {"carrier": "hole"}, "method": {"name": "r²SCAN supercell at one k-point, searched from several distortions in PBEsol, with the carrier's self-interaction avoided by taking its energy from an orbital of the distorted, neutral cell and its forces from a run with a twentieth of it, and corrected for the cell's size", "program": "VASP 6.6.1, with our DFT code for the permittivities, and pydefect 0.10.1 for the correction", "known_error": "In 34 cases in oxides and halides, of which only three were free holes, it agreed with measurement on whether a carrier traps itself."}, "notes": ["The remaining notes are on the crystal's structure and ground state.", "A real form can lie above another if it is made at high pressure or temperature. DFT can also misrank two forms, as r²SCAN puts rutile above anatase, and hcp Co above bcc.", "In a wide-gap oxide of Ti, V, Nb, Ta, Mo or W, the gap in r²SCAN is typically 0 to 15% below the measured edge of absorption, by our tests."], "caution": "Some of these results are doubtful; see the notes after them.", "structure": {"cell": {"a": 5.083, "c": 13.752}, "sites": [["Zn", "6a", 0, 0, 0], ["Ti", "6a", 0, 0, 0.2204], ["O", "18b", 0.0429, 0.3434, 0.2829]], "relaxed_in": "r²SCAN", "starting_structure": "a calculated one from the Materials Project"}, "values": {"trapping_energy_eV": null}, "ground_state": {"method": "r²SCAN", "program": "our DFT code", "energy_above_hull_meV_per_atom": 35, "magnetic_order": "none"}, "notes_on_the_results": {"notes": ["The supercell has 80 atoms, and its images lie 10.2 Å apart. In that cell, at one mean-value k-point, away from Γ, VASP relaxed four starting distortions with PBEsol, and then with r²SCAN the three lowest that stayed localised. In r²SCAN, at that k-point, the undistorted cell's highest filled orbital is 77% on O and 20% on Zn, counting only what lies within spheres about the atoms. The hole's level is the energy of the highest filled orbital of the distorted, neutral cell.", "The numbers below aren't settled, and the hole may not be trapped at all, since it is spread over many atoms, and bound only by the correction for the cell's size.", "The hole traps itself, and gains 0.25 eV over a free one at the valence-band top. Its level lies 0.87 eV above that edge, and the distortion costs 0.62 eV of that.", "23% of its orbital is on one O, with 22% on one Zn and 23% in all on three more O nearby. The first O's 2 bonds to Ti, of 1.87 to 2.11 Å, lengthen by between 0.06 and 0.12 Å, and its 2 bonds to Zn, of 2.01 to 2.24 Å, change by between −0.19 and +0.03 Å.", "These energies already include pydefect's correction for the cell's small size, mostly for the ions' polarisation beyond it. It lowers the hole's energy by 0.30 eV and deepens its level by 0.58 eV, but those parts depend on the supercell, and only the totals belong to the crystal. The correction uses a high-frequency permittivity of 5.1 to 5.7 by axis, and a static permittivity of 28 to 37 by axis.", "The valence-band top is mixed with Zn's 3d levels, which r²SCAN puts too high. That favours a free hole, so the trapping energy may be too low.", "Hopping barrier: not settled, since at a hop's midpoint the carrier spreads too far for this cell to show whether it is still bound.", "The remaining notes are on the crystal's structure and ground state.", "Another structure of this formula, one from the Materials Project in space group R-3, lies 26 meV per atom below the crystal."]}, "run_times": {"this_property": ["Our DFT code, r²SCAN single point (10 atoms, 108 k-points): 6 s on 4 vCPUs (Intel Xeon 6975P-C).", "Our DFT code, r²SCAN DFPT Γ-point phonons, permittivity and Born charges with their ground state (10 atoms, 108 k-points, further k-points of its own for the field's response): 24 s on 4 vCPUs (AMD EPYC 9R45).", "pydefect, finite-size charge corrections, 11 runs: 2 to 4 s each on 4 vCPUs, summing to 29 s."]}}